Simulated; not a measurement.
{"formula": "Ce5Gd2O13", "space_group": "R3m", "property": "effective masses", "method": {"name": "r²SCAN without spin–orbit coupling or phonons, as the bare bands' conductivity masses, averaged over each edge's carriers at 300 K", "program": "The DFT code and BoltzTraP2 26.3.1"}, "notes": ["A carrier's mass is the harmonic mean over directions.", "The distance to the next band is the least at one k-point, among the states within 0.1 eV of the edge.", "The masses are averaged over magnetic domains.", "Spin–orbit coupling on its heavy atoms can change the masses markedly.", "The moments are held in their order, which a real crystal may have lost at 300 K. Another order, even of nearly the same energy, can halve or double a heavy mass.", "Values are capped at 50 mₑ. A heavier mass is only rough, and the interpolation's noise can make it far too light.", "The remaining notes are on the crystal's structure and ground state.", "The gap in r²SCAN is typically 20 to 30% too narrow, by our tests.", "r²SCAN can choose the wrong magnetic order, or give one to a crystal that really has none."], "caution": "Some of these results are doubtful; see the notes after them.", "structure": {"cell": {"a": 3.825, "c": 66.673}, "sites": [["Ce", "3a", 0, 0, 0], ["Ce", "3a", 0, 0, 0.142], ["Ce", "3a", 0, 0, 0.286], ["Ce", "3a", 0, 0, 0.4281], ["Ce", "3a", 0, 0, 0.7141], ["Gd", "3a", 0, 0, 0.574], ["Gd", "3a", 0, 0, 0.8563], ["O", "3a", 0, 0, 0.0364], ["O", "3a", 0, 0, 0.1076], ["O", "3a", 0, 0, 0.1831], ["O", "3a", 0, 0, 0.2511], ["O", "3a", 0, 0, 0.3223], ["O", "3a", 0, 0, 0.3935], ["O", "3a", 0, 0, 0.4643], ["O", "3a", 0, 0, 0.6084], ["O", "3a", 0, 0, 0.6794], ["O", "3a", 0, 0, 0.7505], ["O", "3a", 0, 0, 0.8209], ["O", "3a", 0, 0, 0.8884], ["O", "3a", 0, 0, 0.9654]], "relaxed_in": "r²SCAN", "starting_structure": "a calculated one from the Materials Project"}, "values": {"electron_mass_mₑ": 12, "electron_masses_by_direction_mₑ": {"in the ab plane": 8.2, "along c": "over 50"}, "electron_density_of_states_mass_mₑ": 13, "effective_density_of_conduction_states_at_300_K_per_cm3": 1.2e+21, "distance_to_the_next_conduction_band_of_its_spin_eV": 0.0, "hole_mass_mₑ": 20, "hole_masses_by_direction_mₑ": {"in the ab plane": 14, "along c": "over 50"}, "hole_density_of_states_mass_mₑ": 14, "effective_density_of_valence_states_at_300_K_per_cm3": 1.3e+21, "distance_to_the_next_valence_band_of_its_spin_eV": 0.0}, "ground_state": {"method": "r²SCAN", "program": "dft", "energy_above_hull_meV_per_atom": 38, "magnetic_order": "antiferromagnetic", "kind_of_order_is_decided_in_this_method": false}, "notes_on_the_results": {"notes": ["Electrons: 8.17 mₑ in the ab plane and over 3700 along c, with a harmonic mean of 12.2. Their density-of-states mass, with all bands and valleys, is 13.0 mₑ. Two bands of one spin meet at the edge, to within 5 meV.", "Holes: 13.5 mₑ in the ab plane and 9500 along c, with a harmonic mean of 20.2. Their density-of-states mass, with all bands and valleys, is 14.1 mₑ. At the edge's own wavevector, the next band of its spin lies 0.12 eV lower. Among the states within 0.1 eV of the edge, that vertical distance falls to zero.", "The gap of these bands, 1.54 eV, is well under HSE06's, 2.75, so their edges may be other states than the real ones, or have other shapes.", "The conduction band may be cerium's 4f, which r²SCAN misplaces.", "The magnetic cell is twice as large as the crystal's primitive cell. That folds the bands, so the next band can be the same one, brought from another wavevector.", "The remaining notes are on the crystal's structure and ground state.", "The magnetic order is undecided, since the lowest states are too close to rank with confidence."], "on_the_method": {"known_error": "We have no test on magnets or on bands as narrow as its electrons' and holes', whose masses depend strongly on the functional, and whose real carriers often hop as small polarons."}}, "run_times": {"this_property": ["r²SCAN single point with band energies, 8 runs (40 atoms, 100 k-points, spin-polarised): from 52 s (bands at 1 k-point) to 3.6 min (bands at 160 k-points) on 16 vCPUs (AMD EPYC), summing to 19 min.", "BoltzTraP2, band interpolation and Boltzmann transport (40 atoms, 56 bands, 243 irreducible k-points): 9 s on 4 vCPUs (AMD EPYC).", "Together these used 5.1 vCPU-hours."]}}